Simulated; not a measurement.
{"formula": "Ca2Si5N8", "space_group": "P2_1", "property": "elastic stiffness", "method": {"name": "r²SCAN, from the stresses under strains of about 1% with the atoms relaxed, at 0 K", "program": "dft", "known_error": "In our tests of r²SCAN on semiconductors and insulators without moments, the bulk modulus was typically 6% from the measured one (167 crystals), and the shear modulus 4%, mostly too high (57)."}, "notes": ["The constants are the independent ones, in Voigt's notation, with x along a and y in the plane of a and b.", "The first three moduli are a polycrystal's, as Hill's means of Reuss's and Voigt's bounds, and they give the sound speeds and the Debye temperature. The hydrostatic bulk modulus is a single crystal's, in the limit of zero pressure. The minimum conductivity is Cahill's estimate of what vibrations alone would carry in the same solid fully disordered, at high temperature, and isn't the crystal's.", "An elastically stable crystal can still have unstable vibrations.", "The remaining notes are on the crystal's structure and ground state.", "The gap in r²SCAN is typically 20 to 30% too narrow, by our tests."], "structure": {"cell": {"a": 5.67, "b": 9.284, "c": 6.689, "beta": 91.19}, "sites": [["Ca", "2a", 0.2203, 0, 0.3962], ["Ca", "2a", 0.266, 0.3691, 0.3975], ["Si", "2a", 0.0039, 0.6923, 0.1588], ["Si", "2a", 0.2436, 0.4684, 0.9031], ["Si", "2a", 0.2565, 0.6955, 0.5604], ["Si", "2a", 0.2582, 0.9122, 0.9228], ["Si", "2a", 0.4923, 0.1848, 0.8165], ["N", "2a", 0.0075, 0.3562, 0.9729], ["N", "2a", 0.0198, 0.7314, 0.4042], ["N", "2a", 0.1915, 0.5365, 0.6752], ["N", "2a", 0.2491, 0.101, 0.9238], ["N", "2a", 0.2559, 0.5955, 0.0935], ["N", "2a", 0.3013, 0.8524, 0.6915], ["N", "2a", 0.4831, 0.1739, 0.5644], ["N", "2a", 0.4921, 0.8655, 0.0926]], "relaxed_in": "r²SCAN", "starting_structure": "a calculated one from the Open Quantum Materials Database"}, "values": {"bulk_modulus_GPa": 147, "shear_modulus_GPa": 90.4, "young_modulus_GPa": 225, "poisson_ratio": 0.24, "elastically_stable": true, "elastic_constants_GPa": {"C11": 290, "C12": 89.4, "C13": 53.2, "C22": 319, "C23": 119, "C33": 234, "C44": 99.4, "C55": 64.9, "C66": 115, "C15": -36.4, "C25": 2.5, "C35": -6.8, "C46": -3.4}, "density_g_per_cm3": 3.14, "hydrostatic_bulk_modulus_GPa": 142, "bulk_modulus_bounds_GPa": [142, 152], "shear_modulus_bounds_GPa": [86.1, 94.7], "universal_anisotropy_index": 0.57, "bulk_over_shear_modulus": 1.63, "young_moduli_along_x_y_z_GPa": [243, 241, 187], "linear_compressibilities_along_x_y_z_per_TPa": [2.74, 1.19, 3.1], "longitudinal_sound_speed_km_per_s": 9.23, "transverse_sound_speed_km_per_s": 5.37, "mean_sound_speed_km_per_s": 5.95, "debye_temperature_K": 780, "minimum_lattice_thermal_conductivity_W_per_m_K": 2.2}, "ground_state": {"method": "r²SCAN", "program": "dft", "energy_above_hull_meV_per_atom": 25, "magnetic_order": "none"}, "notes_on_the_results": {"notes": ["The remaining notes are on the crystal's structure and ground state.", "The crystal lies 25 meV per atom above another structure of this formula, one from the Materials Project in space group Cc."]}, "run_times": {"this_property": ["r²SCAN relaxation in a fixed cell for the elastic constants, 9 runs (30 atoms, 60 k-points): from 20 s (3 steps) to 64 s (6 steps) on 16 vCPUs, summing to 5.9 min."]}}